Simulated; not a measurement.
{"formula": "Tl3VS4", "space_group": "I-43m", "property": "orbital make-up of the electronic states", "method": {"name": "r²SCAN+rVV10, with Löwdin's projections of the states", "program": "our DFT code", "known_error": "In our tests on 61 crystals, our DFT code and VASP agreed within 0.05 eV on a centre and 1 point on a share nine times in ten, but another choice of orbitals often changes a share by 10 to 60% of itself, and typically moves a centre by 0.1 eV, or by 0.3 for an early metal's d and 0.7 for a metal's p."}, "notes": ["Our DFT code projects the states on free atoms' orbitals, made orthogonal by Löwdin's method, and our own script averages over energy, so counts and shares are approximate.", "A shell's centre is the mean energy of the middle 80% of its filled states, over all its element's atoms, and its marks are the means around their 10% and 90% points. Its count includes its share of the bonds, so a formally empty shell has one too.", "Energies are from the valence-band top, and states are counted down to −17 eV. A shell may have gaps between its marks, so its centre is a mean and needn't be a level. Weight in a distant band can pull a mark far out, and the centre too.", "The shares of the highest filled and the lowest empty state are means over any states that are degenerate with them. Those within 0.3 eV can differ, since a flatter band nearby can outweigh that state.", "The rest of the states lies in shells that aren't named, such as most elements' outer s, or in no orbital, as between the atoms. Most metals' empty p shells aren't projected on, so their neighbours' counts and shares take in part of that weight.", "These states are calculated without spin–orbit coupling, which would split Tl 6p.", "The remaining notes are on the crystal's structure and ground state.", "The gap in r²SCAN+rVV10 is typically 20 to 30% too narrow, by our tests."], "values": {"filled_shells": {"Tl 6s": {"electrons_per_atom": 1.8, "centre_eV": -3.58, "lower_mark_eV": -5.3, "upper_mark_eV": -0.3}, "Tl 6p": {"electrons_per_atom": 1.0, "centre_eV": null, "lower_mark_eV": null, "upper_mark_eV": -0.8}, "V 3d": {"electrons_per_atom": 3.7, "centre_eV": -1.76, "lower_mark_eV": null, "upper_mark_eV": -0.3}, "S 3p": {"electrons_per_atom": 4.5, "centre_eV": -1.58, "lower_mark_eV": -3.6, "upper_mark_eV": -0.3}}, "shares_within_0.3_eV_of_the_valence_band_top_percent": {"S 3p": 66, "Tl 6s": 19, "V 3d": 11, "Tl 6p": 2, "the rest": 2}, "shares_within_0.3_eV_of_the_conduction_band_bottom_percent": {"V 3d": 68, "S 3p": 19, "Tl 6p": 9, "Tl 6s": 1, "the rest": 3}, "shares_of_the_highest_filled_state_percent": {"S 3p": 76, "Tl 6s": 16, "V 3d": 4, "Tl 6p": 1, "the rest": 2}, "shares_of_the_lowest_empty_state_percent": {"V 3d": 72, "S 3p": 15, "Tl 6p": 11, "the rest": 2}}, "structure": {"cell": {"a": 7.503}, "sites": [["Tl", "6b", 0, 0.5, 0.5], ["V", "2a", 0, 0, 0], ["S", "8c", 0.1657, 0.1657, 0.1657]], "relaxed_in": "r²SCAN+rVV10", "starting_structure": "a measured one from the Crystallography Open Database"}, "ground_state": {"method": "r²SCAN+rVV10", "program": "our DFT code", "energy_above_hull_meV_per_atom": 0, "magnetic_order": "none"}, "notes_on_the_results": {"notes": ["Part of Tl 6p lies far down, among the s bands, which pull its lower mark down to −11.7 eV, and can pull its centre too, which comes out at −3.98 eV, so neither is given as a value.", "Part of V 3d lies far down, among the s bands, which pull its lower mark down to −5.4 eV, so that isn't given as a value."]}, "run_times": {"this_property": ["Our DFT code, r²SCAN+rVV10 single point with density of states (8 atoms, 5×5×5 k-mesh, 11×11×11 k-mesh for the density of states): 13 s on 16 vCPUs (AMD EPYC)."]}}